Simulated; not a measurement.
{"formula": "TaB2", "space_group": "P6/mmm", "property": "sound speeds, the Debye temperature, and rough estimates of the thermal conductivity", "method": {"name": "Christoffel's equation for sound, starting from the crystal as relaxed in PBEsol", "program": "dft", "run_in": "PBEsol", "by_quantity": ["Debye temperature, longitudinal speed of sound, transverse speed of sound: PBEsol, from the elastic constants"], "in_general": "The elastic constants, from strained cells in the ground state's own method, give the speeds and the Debye temperature. Cahill's model gives the conductivity of a glass, and Slack's formula a rough one for the crystal, with no scattering calculated and the anharmonicity guessed from Poisson's ratio. In our test on 51 measured crystals, with r²SCAN's elastic constants, Slack's was typically off by a factor of 2.6, either way. The ground state's own program gives the stresses. Our own scripts fit the elastic constants to them, and apply the published formulas."}, "structure": {"cell": {"a": 3.087, "c": 3.282}, "sites": [["Ta", "1a", 0, 0, 0], ["B", "2d", "1/3", "2/3", 0.5]], "relaxed_in": "PBEsol", "starting_structure": "a measured one from the Crystallography Open Database"}, "values": {"longitudinal_sound_speed_of_a_polycrystal_in_km/s": 6.96, "shear_sound_speed_of_a_polycrystal_in_km/s": 4.13, "Debye_mean_of_the_sound_speeds_in_km/s": 4.56, "highest_sound_speed_in_any_direction_in_km/s": 7.15, "lowest_sound_speed_in_any_direction_in_km/s": 3.64, "acoustic_impedance_of_a_polycrystal_in_MRayl": 86.5, "Debye_temperature_from_the_elastic_constants_in_K": 652, "least_lattice_thermal_conductivity_at_300_K_by_Cahill's_model_in_W/(m_K)": 1.5, "lattice_thermal_conductivity_at_300_K_by_Slack's_formula_in_W/(m_K)": null}, "notes_on_the_results": {"notes": ["Sound, from the elastic constants by the DFT code's PBEsol: in a polycrystal 6.96 km/s lengthwise and 4.13 in shear, from a bulk modulus of 320 GPa, a shear modulus of 211 GPa and a density of 12.42 g/cm³. Its acoustic impedance is 86.5 MRayl.", "The three waves' speeds in km/s are 7.10, 4.39 and 4.27 along a; 6.20, 4.27 and 4.27 along c. Over all directions they range from 3.64 to 7.15.", "Debye temperature: 652 K, from a mean speed of 4.56 km/s, which is over the single crystal's directions and weights the slowest waves most.", "Cahill's model gives 1.50 W/(m K) at 300 K for the conductivity that its lattice would have as a glass, which is roughly the least that it could have.", "In PBEsol it is a metal, whose electrons carry and scatter heat, so Slack's estimate is left out."]}, "run_times": {"this_calculation": ["PBEsol relaxation in a fixed cell for the elastic constants, 2 runs (3 atoms, 12,672 k-points, 1 step): 3 s each on 4 vCPUs (Intel Xeon).", "PBEsol relaxation in a fixed cell for the elastic constants, 2 runs (3 atoms, 12,672 k-points, 3 steps): 9 to 21 s each on 16 vCPUs.", "Together these used 8.4 vCPU-minutes."]}}